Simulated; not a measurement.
{"formula": "Y3MgC4", "space_group": "Immm", "property": "plasma frequency and Fermi velocity", "method": {"name": "r²SCAN", "program": "The DFT code and BoltzTraP2 26.3.1", "known_error": "In our tests on 28 metals, its plasma frequencies missed the measured ones by 13% in the median and were mostly too high, most of all in the magnets Fe and FeSn, at 1.7 and 2.6 times the measured."}, "notes": ["BoltzTraP2 interpolated the bands from 312 irreducible k-points. The sums over the Fermi surface are at 300 K, without spin–orbit coupling. The plasma frequency is Drude's, unscreened. All electrons are taken to have one mean free path λ, which isn't calculated. Correlations that make electrons heavier are left out."], "structure": {"cell": {"a": 3.713, "b": 4.789, "c": 13.271}, "sites": [["Y", "2a", 0, 0, 0], ["Y", "4j", 0.5, 0, 0.3136], ["Mg", "2c", 0.5, 0.5, 0], ["C", "8l", 0, 0.352, 0.3697]], "relaxed_in": "r²SCAN", "starting_structure": "a calculated one from the Alexandria database"}, "values": {"plasma_frequency_eV": 2.98, "rms_fermi_velocity_1e5_m_per_s": 4.19, "resistivity_times_mean_free_path_1e-16_ohm_m2": 25.2, "lowest_plasma_frequency_eV": 2.56, "highest_plasma_frequency_eV": 3.22, "resistivity_times_mean_free_path_along_best_axis_1e-16_ohm_m2": 22.0, "resistivity_times_mean_free_path_along_worst_axis_1e-16_ohm_m2": 31.5}, "ground_state": {"method": "r²SCAN", "program": "dft", "energy_above_hull_meV_per_atom": 75, "magnetic_order": "none"}, "notes_on_the_results": {"notes": ["The plasma frequency is 3.22 eV along a, 3.12 along c and 2.56 along b, with a root mean square of 2.98. On their own k-mesh, these sums have 0.29 states per eV and atom at the Fermi level.", "The resistivity times λ is 22.0 × 10⁻¹⁶ Ω m² along c, 24.0 along a and 31.5 along b, with a harmonic mean of 25.2."]}, "run_times": {"this_property": ["r²SCAN single point with band energies (8 atoms, 384 k-points, bands at 120 k-points): 10 s on 4 vCPUs (AMD EPYC).", "r²SCAN single point with band energies, 2 runs (8 atoms, 384 k-points): 7 s (bands at 320 k-points) and 9 s (bands at 312 k-points) on 16 vCPUs (AMD EPYC).", "BoltzTraP2, band interpolation and Boltzmann transport, 2 runs (8 atoms, 4 bands): 5 s (120 irreducible k-points) and 5 s (312 irreducible k-points) on 4 vCPUs (AMD EPYC).", "Together these used 5.6 vCPU-minutes."]}}